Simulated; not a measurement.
{"material": "amorphous B₀.₅Si₀.₅N₁.₁₇ on SiGe", "family": "amorphous insulators on silicon, germanium and other cubic channels", "design": {"channel": "SiGe", "host": "Si", "guest": "B", "share": 0.5, "nitrogen": 1}, "what": "one periodic stack of amorphous B₀.₅Si₀.₅N₁.₁₇ and SiGe(001), with two interfaces", "formula": "B40Ge44N104Si84", "method": "A stack is periodic, with two abrupt interfaces on SiGe(001), and has no native oxide, interlayer, hydrogen or fixed charge. The insulator has just enough extra anions to take the electrons of the faces' cut bonds. The channel is an unstrained, ordered cell of eight atoms, and not a random alloy. The insulator was melted and quenched between the faces by the learned potential PET-MAD, with every mass set to 25 u, under restraints that keep the channel whole, its back bonds free of anions, the anions apart and the film unpolarised. Then r²SCAN relaxed it for up to about eight steps at one k-point, with the channel's inner planes held, and lined up the two sides by the potentials at their atoms. The insulator's edges are medians over 5 cells of the glass alone, which PET-MAD quenched and r²SCAN relaxed. They are from PBE0 with 1/ε∞ of exact exchange, in one snapshot of PET-MAD's zero-point and 300 K vibrations. The channel's edges are HSE06's at r²SCAN's lattice, with the valence edge raised as spin–orbit coupling raises r²SCAN's. The code is our DFT code, but for the channel's lattice and spin–orbit shift and the glass's ε∞, which are VASP's.", "check_against_measurements": {"summary": "This method failed its check, against internal photoemission from one group on 12 channels and photoemission from seven groups on silicon. Between channels, a change in the insulator's conduction edge over the channel's valence edge was 0.68 eV off (root mean square), where 0.5 was allowed and predicting no change gives 0.70. A change of insulator was 0.69 eV off for electrons, against 0.64, and 0.87 for holes, against 0.92. Without silica, both were about twice as far off as predicting no change. Against internal photoemission, the conduction edges of insulators other than silica lay 0.5 eV too low on silicon, on average, and 0.5 eV too high on germanium. Barriers for holes were 0.7 eV too high on average, and Al₂O₃'s and HfO₂'s on silicon 0.9 to 2.3 eV too high. Nine of the alloy channels weren't compared, SiGe among them. The channel's gap, which the barrier for electrons subtracts, is unchecked, as are the density, the permittivity and the bonds.", "properties": {}}, "caveats": ["The potential feels no long-range field, and it sets where the ions near the interface end up, and so the interface's dipole. Melting eight pairs again in r²SCAN moved their mean barriers by up to 0.7 eV, and the standard errors leave that out.", "A stack has a gap if r²SCAN gives it over 0.3 eV at its one k-point. The others are averaged in, and the mean is unsound if they are the majority.", "By our own rule, a cell is partly crystallised if its cations' strongest Bragg peak is over half a perfect crystal's. Glassy ones have 0.15 to 0.4 of it, and some lie between.", "The hybrid's gaps of these glasses can miss those of real films by about 2 eV either way. Silica's is 9.9 eV against a measured 8.9 (Afanas'ev and Stesmans, 2000)."], "this_stack": {"electron_barrier_ev": null, "hole_barrier_ev": null, "r2scan_gap_at_one_k_point_ev": 0.054}, "mean_of_all_stacks": {"electron_barrier_ev": null, "hole_barrier_ev": null, "percent_with_a_gap": 0.0}, "partly_crystallised": false, "strongest_bragg_peak_of_the_cations": 0.163, "mean_atom_of_the_channel_faces": {"bonds_to_insulator_anions": 1.938, "bonds_to_insulator_cations": 0.25, "bonds_along_the_face": 0.125, "share_with_under_four_bonds": 0.0}, "largest_force_left_ev_angstrom": 0.144, "quench_ps": 13.8, "structure_from_learned_potential": {"lattice_angstrom": [[11.106, 0.0, 0.0], [0.0, 11.106, 0.0], [0.0, 0.0, 31.506]], "sites_fractional": [["Si", 0.0226, 0.0129, 0.441], ["Ge", 0.2222, 0.2419, 0.4423], ["Si", 0.0016, 0.525, 0.4409], ["Ge", 0.2453, 0.7309, 0.4408], ["Si", 0.5361, 0.0342, 0.4506], ["Ge", 0.7555, 0.2317, 0.4277], ["Si", 0.53, 0.5142, 0.4437], ["Ge", 0.7355, 0.74, 0.4344], ["Si", 0.1067, 0.3768, 0.3981], ["Ge", 0.3856, 0.1328, 0.4028], ["Si", 0.13, 0.8761, 0.3974], ["Ge", 0.3883, 0.6184, 0.398], ["Si", 0.6221, 0.376, 0.3955], ["Ge", 0.8977, 0.114, 0.39], ["Si", 0.6114, 0.8848, 0.4001], ["Ge", 0.8841, 0.6356, 0.3914], ["Si", 0.0052, 0.253, 0.3497], ["Ge", 0.2564, 0.0048, 0.3554], ["Si", 0.0114, 0.7572, 0.3511], ["Ge", 0.2467, 0.4979, 0.3552], ["Si", 0.5025, 0.2493, 0.3531], ["Ge", 0.7463, 0.9967, 0.3531], ["Si", 0.5019, 0.7521, 0.3537], ["Ge", 0.7499, 0.5021, 0.3525], ["Si", 0.1223, 0.125, 0.3085], ["Ge", 0.3778, 0.375, 0.3085], ["Si", 0.1223, 0.625, 0.3085], ["Ge", 0.3778, 0.875, 0.3085], ["Si", 0.6223, 0.125, 0.3085], ["Ge", 0.8778, 0.375, 0.3085], ["Si", 0.6223, 0.625, 0.3085], ["Ge", 0.8778, 0.875, 0.3085], ["Si", 0.0027, 0.0, 0.2644], ["Ge", 0.2472, 0.25, 0.2644], ["Si", 0.0027, 0.5, 0.2644], ["Ge", 0.2472, 0.75, 0.2644], ["Si", 0.5027, 0.0, 0.2644], ["Ge", 0.7472, 0.25, 0.2644], ["Si", 0.5027, 0.5, 0.2644], ["Ge", 0.7472, 0.75, 0.2644], ["Si", 0.1223, 0.375, 0.2203], ["Ge", 0.3778, 0.125, 0.2203], ["Si", 0.1223, 0.875, 0.2203], ["Ge", 0.3778, 0.625, 0.2203], ["Si", 0.6223, 0.375, 0.2203], ["Ge", 0.8778, 0.125, 0.2203], ["Si", 0.6223, 0.875, 0.2203], ["Ge", 0.8778, 0.625, 0.2203], ["Si", 0.0027, 0.25, 0.1763], ["Ge", 0.2472, 0.0, 0.1763], ["Si", 0.0027, 0.75, 0.1763], ["Ge", 0.2472, 0.5, 0.1763], ["Si", 0.5027, 0.25, 0.1763], ["Ge", 0.7472, 0.0, 0.1763], ["Si", 0.5027, 0.75, 0.1763], ["Ge", 0.7472, 0.5, 0.1763], ["Si", 0.1223, 0.125, 0.1322], ["Ge", 0.3778, 0.375, 0.1322], ["Si", 0.1223, 0.625, 0.1322], ["Ge", 0.3778, 0.875, 0.1322], ["Si", 0.6223, 0.125, 0.1322], ["Ge", 0.8778, 0.375, 0.1322], ["Si", 0.6223, 0.625, 0.1322], ["Ge", 0.8778, 0.875, 0.1322], ["Si", 0.0088, 0.9978, 0.0895], ["Ge", 0.2505, 0.2487, 0.0822], ["Si", 0.0078, 0.495, 0.0892], ["Ge", 0.2632, 0.7314, 0.0895], ["Si", 0.5021, 0.0049, 0.0868], ["Ge", 0.7457, 0.2502, 0.0882], ["Si", 0.5053, 0.5002, 0.0871], ["Ge", 0.7451, 0.7539, 0.0857], ["Si", 0.1209, 0.3814, 0.0389], ["Ge", 0.3914, 0.1267, 0.0352], ["Si", 0.1438, 0.8714, 0.0529], ["Ge", 0.394, 0.6183, 0.0358], ["Si", 0.6206, 0.3765, 0.0433], ["Ge", 0.8911, 0.1324, 0.0479], ["Si", 0.6176, 0.8838, 0.0402], ["Ge", 0.8844, 0.6205, 0.0474], ["Si", 0.9923, 0.2557, 0.997], ["Ge", 0.3039, 0.9373, 0.0058], ["Si", 0.0479, 0.7232, 0.0125], ["Ge", 0.2383, 0.5097, 0.988], ["Si", 0.5305, 0.2513, 0.9889], ["Ge", 0.747, 0.0333, 0.0029], ["Si", 0.4738, 0.7901, 0.9923], ["Ge", 0.7684, 0.4843, 0.9968], ["Si", 0.185, 0.9427, 0.6524], ["N", 0.4495, 0.2679, 0.9398], ["N", 0.2232, 0.3791, 0.783], ["N", 0.0911, 0.2823, 0.6878], ["N", 0.7106, 0.6, 0.891], ["B", 0.7481, 0.2948, 0.9518], ["N", 0.8954, 0.4815, 0.4818], ["Si", 0.8074, 0.1925, 0.5758], ["N", 0.8879, 0.5705, 0.9563], ["B", 0.2663, 0.2628, 0.774], ["Si", 0.4654, 0.542, 0.7238], ["B", 0.5836, 0.9021, 0.6519], ["N", 0.7868, 0.2289, 0.6294], ["B", 0.8874, 0.538, 0.6776], ["N", 0.4055, 0.8576, 0.7146], ["N", 0.3143, 0.894, 0.565], ["B", 0.4884, 0.1742, 0.911], ["N", 0.4754, 0.6766, 0.56], ["N", 0.4702, 0.4878, 0.8977], ["Si", 0.5286, 0.0292, 0.8684], ["N", 0.278, 0.3501, 0.5768], ["N", 0.1356, 0.4271, 0.8567], ["Si", 0.2724, 0.6227, 0.7951], ["Si", 0.8406, 0.8902, 0.6758], ["N", 0.999, 0.4358, 0.7552], ["Si", 0.8678, 0.9273, 0.9136], ["Si", 0.6931, 0.4195, 0.5698], ["B", 0.2523, 0.4153, 0.8323], ["B", 0.9878, 0.7029, 0.6405], ["B", 0.7059, 0.5599, 0.6355], ["N", 0.2989, 0.3318, 0.658], ["B", 0.6926, 0.1077, 0.934], ["N", 0.5145, 0.7979, 0.7922], ["N", 0.0941, 0.0108, 0.6919], ["N", 0.4681, 0.2036, 0.6801], ["B", 0.1464, 0.8343, 0.7978], ["N", 0.8725, 0.35, 0.9729], ["N", 0.8397, 0.7697, 0.9161], ["N", 0.5531, 0.0965, 0.759], ["B", 0.7666, 0.7079, 0.787], ["B", 0.654, 0.0864, 0.7891], ["N", 0.6921, 0.4027, 0.858], ["B", 0.3859, 0.2363, 0.8397], ["N", 0.0299, 0.6776, 0.598], ["N", 0.1331, 0.6034, 0.4585], ["N", 0.5067, 0.7628, 0.9427], ["Si", 0.968, 0.3418, 0.7155], ["N", 0.0757, 0.1594, 0.9692], ["Si", 0.17, 0.3551, 0.5333], ["N", 0.4719, 0.1608, 0.5883], ["Si", 0.1914, 0.0384, 0.7826], ["Si", 0.6596, 0.6972, 0.6772], ["N", 0.8499, 0.0186, 0.6454], ["B", 0.1317, 0.4332, 0.9028], ["N", 0.1418, 0.0581, 0.5395], ["Si", 0.5324, 0.1303, 0.5376], ["B", 0.4174, 0.3219, 0.6814], ["B", 0.1968, 0.0509, 0.4989], ["N", 0.133, 0.9051, 0.7599], ["N", 0.9323, 0.1013, 0.5702], ["N", 0.689, 0.136, 0.5403], ["N", 0.6844, 0.5385, 0.5356], ["N", 0.9449, 0.1918, 0.7398], ["B", 0.9866, 0.752, 0.5643], ["N", 0.13, 0.5894, 0.779], ["Si", 0.7533, 0.5414, 0.8427], ["N", 0.0181, 0.9786, 0.9069], ["Si", 0.1338, 0.5716, 0.5849], ["N", 0.656, 0.1246, 0.4591], ["B", 0.9089, 0.6986, 0.9451], ["N", 0.7769, 0.6033, 0.671], ["B", 0.5643, 0.6997, 0.8191], ["Si", 0.9293, 0.1674, 0.7986], ["N", 0.4548, 0.1613, 0.8668], ["N", 0.4557, 0.2552, 0.5169], ["N", 0.7784, 0.0065, 0.9464], ["N", 0.7584, 0.2158, 0.9116], ["N", 0.8823, 0.6825, 0.7661], ["N", 0.5716, 0.0731, 0.9185], ["Si", 0.9055, 0.3411, 0.5111], ["Si", 0.3447, 0.9451, 0.5081], ["N", 0.3451, 0.0004, 0.7934], ["N", 0.6725, 0.4094, 0.95], ["N", 0.173, 0.6629, 0.9846], ["N", 0.0863, 0.4847, 0.5411], ["N", 0.0019, 0.598, 0.6716], ["N", 0.6586, 0.5944, 0.4522], ["B", 0.4266, 0.1002, 0.7806], ["Si", 0.731, 0.908, 0.8345], ["N", 0.042, 0.2625, 0.5256], ["N", 0.9217, 0.8891, 0.7258], ["N", 0.3235, 0.3274, 0.8597], ["B", 0.3111, 0.8218, 0.6926], ["N", 0.7992, 0.7348, 0.4887], ["Si", 0.1006, 0.0313, 0.9471], ["N", 0.8698, 0.4016, 0.6799], ["N", 0.4606, 0.476, 0.4916], ["N", 0.2, 0.7341, 0.8976], ["N", 0.3296, 0.7968, 0.4898], ["N", 0.9042, 0.5275, 0.8303], ["Si", 0.7782, 0.2837, 0.8666], ["N", 0.7316, 0.4441, 0.6207], ["Si", 0.986, 0.4134, 0.8551], ["N", 0.6637, 0.8162, 0.8718], ["Si", 0.9414, 0.9542, 0.6031], ["N", 0.2651, 0.3401, 0.4889], ["N", 0.2168, 0.801, 0.6676], ["B", 0.7264, 0.1606, 0.4967], ["B", 0.1968, 0.3595, 0.6859], ["N", 0.0006, 0.4221, 0.9104], ["B", 0.3852, 0.9089, 0.6072], ["N", 0.9038, 0.8543, 0.5626], ["B", 0.926, 0.4543, 0.9452], ["N", 0.0818, 0.8434, 0.8363], ["Si", 0.9103, 0.8316, 0.5072], ["N", 0.3728, 0.6262, 0.7536], ["N", 0.6342, 0.0268, 0.8291], ["B", 0.7968, 0.3554, 0.6448], ["Si", 0.7674, 0.5823, 0.4931], ["Si", 0.3662, 0.3764, 0.9098], ["N", 0.8543, 0.9607, 0.859], ["N", 0.9977, 0.78, 0.9644], ["N", 0.4995, 0.844, 0.6176], ["Si", 0.5152, 0.7856, 0.8913], ["N", 0.5318, 0.4148, 0.5737], ["N", 0.1729, 0.4956, 0.6288], ["Si", 0.5822, 0.1187, 0.7044], ["B", 0.032, 0.1406, 0.5455], ["Si", 0.4682, 0.7521, 0.7434], ["N", 0.7805, 0.1229, 0.7802], ["N", 0.1772, 0.4751, 0.707], ["N", 0.3261, 0.5329, 0.8343], ["N", 0.2026, 0.9242, 0.9578], ["Si", 0.0058, 0.9706, 0.8523], ["B", 0.1794, 0.9723, 0.5717], ["N", 0.8164, 0.3364, 0.5552], ["N", 0.3281, 0.0026, 0.6341], ["B", 0.1198, 0.5324, 0.6716], ["N", 0.9336, 0.9406, 0.473], ["Si", 0.4449, 0.1031, 0.6393], ["N", 0.2603, 0.7729, 0.8151], ["N", 0.9339, 0.8164, 0.6439], ["N", 0.6879, 0.846, 0.6745], ["N", 0.4382, 0.9045, 0.8676], ["N", 0.0514, 0.0765, 0.8148], ["Si", 0.5264, 0.5368, 0.5389], ["B", 0.1783, 0.7764, 0.8589], ["B", 0.7942, 0.1282, 0.6577], ["N", 0.3762, 0.2157, 0.7938], ["B", 0.7364, 0.7274, 0.8947], ["N", 0.6773, 0.6336, 0.8065], ["Si", 0.4265, 0.3011, 0.5699], ["N", 0.6746, 0.1855, 0.9777], ["B", 0.1399, 0.4644, 0.7558], ["B", 0.8146, 0.1469, 0.7372], ["N", 0.7396, 0.1408, 0.7013], ["Si", 0.6236, 0.4781, 0.9049], ["N", 0.4883, 0.6717, 0.8552], ["B", 0.5314, 0.7196, 0.6007], ["N", 0.0221, 0.7285, 0.5212], ["N", 0.9059, 0.2784, 0.8367], ["Si", 0.1176, 0.615, 0.5119], ["N", 0.143, 0.1, 0.4607], ["Si", 0.1508, 0.7733, 0.9447], ["Si", 0.3405, 0.74, 0.5418], ["N", 0.2011, 0.1616, 0.751], ["Si", 0.0926, 0.1503, 0.7133], ["N", 0.104, 0.9542, 0.6065], ["N", 0.4744, 0.4156, 0.7018], ["Si", 0.9767, 0.5682, 0.7822], ["N", 0.5659, 0.6577, 0.7169], ["N", 0.5624, 0.0229, 0.6605], ["N", 0.6119, 0.6496, 0.6265], ["N", 0.2332, 0.6398, 0.549], ["B", 0.3967, 0.3551, 0.4965], ["B", 0.4229, 0.5612, 0.8621], ["N", 0.4868, 0.0084, 0.5033], ["B", 0.0474, 0.925, 0.7254], ["Si", 0.3932, 0.8671, 0.8176], ["B", 0.2542, 0.3939, 0.621], ["B", 0.8727, 0.8136, 0.7593], ["N", 0.8217, 0.2393, 0.4817], ["N", 0.7709, 0.8392, 0.7874], ["N", 0.2359, 0.4367, 0.9322]]}, "structure_after_r2scan": {"lattice_angstrom": [[11.106, 0.0, 0.0], [0.0, 11.106, 0.0], [0.0, 0.0, 31.506]], "sites_fractional": [["Si", 0.0129, 0.0163, 0.4426], ["Ge", 0.2137, 0.2433, 0.4439], ["Si", 0.9939, 0.5258, 0.4426], ["Ge", 0.236, 0.7317, 0.4428], ["Si", 0.5271, 0.0354, 0.4526], ["Ge", 0.7479, 0.2308, 0.4302], ["Si", 0.5224, 0.5156, 0.4447], ["Ge", 0.7285, 0.74, 0.4352], ["Si", 0.1006, 0.377, 0.3992], ["Ge", 0.3799, 0.1359, 0.4043], ["Si", 0.1256, 0.8769, 0.3978], ["Ge", 0.3807, 0.6206, 0.3983], ["Si", 0.6181, 0.3759, 0.3963], ["Ge", 0.8901, 0.1163, 0.3902], ["Si", 0.606, 0.8855, 0.4013], ["Ge", 0.8783, 0.6372, 0.3922], ["Si", 0.003, 0.2518, 0.3502], ["Ge", 0.2542, 0.0045, 0.356], ["Si", 0.0091, 0.7561, 0.3515], ["Ge", 0.2428, 0.4962, 0.3555], ["Si", 0.5007, 0.2486, 0.3536], ["Ge", 0.7427, 0.9944, 0.3535], ["Si", 0.4996, 0.7516, 0.3541], ["Ge", 0.7477, 0.5002, 0.3528], ["Si", 0.1223, 0.125, 0.3085], ["Ge", 0.3778, 0.375, 0.3085], ["Si", 0.1223, 0.625, 0.3085], ["Ge", 0.3778, 0.875, 0.3085], ["Si", 0.6223, 0.125, 0.3085], ["Ge", 0.8778, 0.375, 0.3085], ["Si", 0.6223, 0.625, 0.3085], ["Ge", 0.8778, 0.875, 0.3085], ["Si", 0.0027, 0.0, 0.2644], ["Ge", 0.2472, 0.25, 0.2644], ["Si", 0.0027, 0.5, 0.2644], ["Ge", 0.2472, 0.75, 0.2644], ["Si", 0.5027, 0.0, 0.2644], ["Ge", 0.7472, 0.25, 0.2644], ["Si", 0.5027, 0.5, 0.2644], ["Ge", 0.7472, 0.75, 0.2644], ["Si", 0.1223, 0.375, 0.2203], ["Ge", 0.3778, 0.125, 0.2203], ["Si", 0.1223, 0.875, 0.2203], ["Ge", 0.3778, 0.625, 0.2203], ["Si", 0.6223, 0.375, 0.2203], ["Ge", 0.8778, 0.125, 0.2203], ["Si", 0.6223, 0.875, 0.2203], ["Ge", 0.8778, 0.625, 0.2203], ["Si", 0.0027, 0.25, 0.1763], ["Ge", 0.2472, 0.0, 0.1763], ["Si", 0.0027, 0.75, 0.1763], ["Ge", 0.2472, 0.5, 0.1763], ["Si", 0.5027, 0.25, 0.1763], ["Ge", 0.7472, 0.0, 0.1763], ["Si", 0.5027, 0.75, 0.1763], ["Ge", 0.7472, 0.5, 0.1763], ["Si", 0.1223, 0.125, 0.1322], ["Ge", 0.3778, 0.375, 0.1322], ["Si", 0.1223, 0.625, 0.1322], ["Ge", 0.3778, 0.875, 0.1322], ["Si", 0.6223, 0.125, 0.1322], ["Ge", 0.8778, 0.375, 0.1322], ["Si", 0.6223, 0.625, 0.1322], ["Ge", 0.8778, 0.875, 0.1322], ["Si", 0.0047, 0.0016, 0.0902], ["Ge", 0.2468, 0.2502, 0.0825], ["Si", 0.0057, 0.492, 0.0888], ["Ge", 0.2595, 0.7343, 0.0898], ["Si", 0.4986, 0.0062, 0.0871], ["Ge", 0.7444, 0.2503, 0.0888], ["Si", 0.4985, 0.5064, 0.088], ["Ge", 0.7378, 0.7567, 0.0852], ["Si", 0.1147, 0.379, 0.0381], ["Ge", 0.3845, 0.1277, 0.0358], ["Si", 0.1426, 0.8799, 0.0544], ["Ge", 0.3864, 0.6213, 0.0358], ["Si", 0.6078, 0.3729, 0.0467], ["Ge", 0.8833, 0.1294, 0.047], ["Si", 0.6091, 0.8832, 0.0398], ["Ge", 0.8934, 0.6335, 0.0495], ["Si", 0.9819, 0.2546, 0.9975], ["Ge", 0.2964, 0.94, 0.0052], ["Si", 0.0495, 0.7349, 0.0146], ["Ge", 0.2273, 0.515, 0.9893], ["Si", 0.5193, 0.2517, 0.9895], ["Ge", 0.7345, 0.0331, 0.0034], ["Si", 0.4625, 0.7915, 0.9929], ["Ge", 0.7419, 0.4725, 0.9953], ["Si", 0.1703, 0.943, 0.6537], ["N", 0.4312, 0.2657, 0.9421], ["N", 0.2023, 0.3774, 0.7857], ["N", 0.0747, 0.2834, 0.6899], ["N", 0.6974, 0.5962, 0.8938], ["B", 0.7326, 0.2871, 0.9512], ["N", 0.887, 0.4815, 0.4828], ["Si", 0.7954, 0.1943, 0.5779], ["N", 0.8701, 0.5737, 0.9685], ["B", 0.2467, 0.2604, 0.7763], ["Si", 0.4453, 0.5425, 0.7239], ["B", 0.5694, 0.9029, 0.6534], ["N", 0.7732, 0.231, 0.6314], ["B", 0.8722, 0.5399, 0.6792], ["N", 0.3872, 0.8592, 0.7176], ["N", 0.3029, 0.8952, 0.5658], ["B", 0.4687, 0.1715, 0.9129], ["N", 0.4661, 0.6797, 0.5604], ["N", 0.4532, 0.483, 0.899], ["Si", 0.5097, 0.0269, 0.87], ["N", 0.267, 0.3535, 0.5781], ["N", 0.1171, 0.4292, 0.8596], ["Si", 0.2554, 0.621, 0.7964], ["Si", 0.8247, 0.8909, 0.6773], ["N", 0.9813, 0.4342, 0.7577], ["Si", 0.8518, 0.9247, 0.9144], ["Si", 0.6831, 0.4222, 0.5712], ["B", 0.2326, 0.4142, 0.8348], ["B", 0.9736, 0.7044, 0.6416], ["B", 0.6914, 0.5612, 0.6371], ["N", 0.2807, 0.3307, 0.6598], ["B", 0.6764, 0.1051, 0.9342], ["N", 0.4979, 0.7954, 0.794], ["N", 0.0787, 0.0107, 0.6933], ["N", 0.4501, 0.2025, 0.6824], ["B", 0.1289, 0.8307, 0.798], ["N", 0.8588, 0.3481, 0.9743], ["N", 0.8237, 0.7666, 0.9202], ["N", 0.5356, 0.0975, 0.7612], ["B", 0.7491, 0.7067, 0.7882], ["B", 0.6365, 0.0863, 0.7911], ["N", 0.6757, 0.4012, 0.8592], ["B", 0.3647, 0.2334, 0.8417], ["N", 0.0196, 0.6812, 0.5995], ["N", 0.1253, 0.6054, 0.4601], ["N", 0.495, 0.7563, 0.9439], ["Si", 0.9505, 0.3418, 0.7174], ["N", 0.064, 0.1595, 0.9688], ["Si", 0.1595, 0.3579, 0.5349], ["N", 0.4591, 0.1634, 0.59], ["Si", 0.1752, 0.0363, 0.7836], ["Si", 0.644, 0.6982, 0.6786], ["N", 0.8338, 0.0196, 0.647], ["B", 0.1149, 0.4419, 0.9055], ["N", 0.1299, 0.0595, 0.5408], ["Si", 0.5197, 0.1325, 0.5393], ["B", 0.3986, 0.3204, 0.6834], ["B", 0.1857, 0.0514, 0.5006], ["N", 0.1195, 0.9029, 0.7608], ["N", 0.9208, 0.1036, 0.5721], ["N", 0.677, 0.1374, 0.5423], ["N", 0.6751, 0.5403, 0.5365], ["N", 0.9281, 0.1913, 0.7419], ["B", 0.9779, 0.7559, 0.5657], ["N", 0.112, 0.5902, 0.781], ["Si", 0.7363, 0.5406, 0.8439], ["N", 0.0027, 0.9759, 0.9076], ["Si", 0.1218, 0.5735, 0.5866], ["N", 0.6483, 0.1243, 0.4608], ["B", 0.8923, 0.7036, 0.951], ["N", 0.7612, 0.6044, 0.6731], ["B", 0.5463, 0.6962, 0.8197], ["Si", 0.9138, 0.1675, 0.8003], ["N", 0.4324, 0.1575, 0.8691], ["N", 0.443, 0.2566, 0.5184], ["N", 0.7626, 0.004, 0.9473], ["N", 0.7423, 0.2117, 0.9118], ["N", 0.8642, 0.6817, 0.7672], ["N", 0.5537, 0.0717, 0.9201], ["Si", 0.8965, 0.3417, 0.5131], ["Si", 0.3321, 0.9461, 0.5097], ["N", 0.3293, 0.0006, 0.7954], ["N", 0.6546, 0.4019, 0.9503], ["N", 0.1672, 0.6706, 0.9858], ["N", 0.075, 0.4877, 0.5422], ["N", 0.9865, 0.5992, 0.6725], ["N", 0.6508, 0.5954, 0.4529], ["B", 0.4097, 0.1004, 0.782], ["Si", 0.7127, 0.9052, 0.8359], ["N", 0.0323, 0.2647, 0.5281], ["N", 0.9063, 0.889, 0.7276], ["N", 0.3009, 0.3239, 0.8623], ["B", 0.2946, 0.8223, 0.6947], ["N", 0.7927, 0.7339, 0.4892], ["Si", 0.0884, 0.032, 0.9463], ["N", 0.8538, 0.4034, 0.6819], ["N", 0.4527, 0.4767, 0.4923], ["N", 0.1797, 0.7318, 0.8976], ["N", 0.3184, 0.7972, 0.4911], ["N", 0.8869, 0.5287, 0.832], ["Si", 0.759, 0.2785, 0.866], ["N", 0.7193, 0.4461, 0.622], ["Si", 0.9674, 0.4163, 0.8575], ["N", 0.6494, 0.814, 0.8747], ["Si", 0.9271, 0.9552, 0.6048], ["N", 0.2549, 0.3434, 0.4901], ["N", 0.2016, 0.8017, 0.6693], ["B", 0.7168, 0.1603, 0.4991], ["B", 0.1792, 0.3606, 0.6876], ["N", 0.9825, 0.4416, 0.9138], ["B", 0.373, 0.9099, 0.6083], ["N", 0.8929, 0.8567, 0.5632], ["B", 0.9116, 0.4576, 0.9502], ["N", 0.0623, 0.8391, 0.8363], ["Si", 0.9009, 0.832, 0.5083], ["N", 0.3567, 0.6254, 0.7554], ["N", 0.6168, 0.0258, 0.8312], ["B", 0.7828, 0.3573, 0.6465], ["Si", 0.7588, 0.5823, 0.494], ["Si", 0.3481, 0.3745, 0.9116], ["N", 0.838, 0.9554, 0.8602], ["N", 0.9863, 0.7814, 0.9674], ["N", 0.4863, 0.8452, 0.619], ["Si", 0.5, 0.7818, 0.8923], ["N", 0.5215, 0.4178, 0.5746], ["N", 0.1589, 0.496, 0.6303], ["Si", 0.5659, 0.1189, 0.7061], ["B", 0.0205, 0.1423, 0.5473], ["Si", 0.4514, 0.7518, 0.7448], ["N", 0.7631, 0.1256, 0.7826], ["N", 0.1607, 0.4757, 0.7089], ["N", 0.3086, 0.5302, 0.8358], ["N", 0.1919, 0.9265, 0.9578], ["Si", 0.9889, 0.967, 0.8528], ["B", 0.1653, 0.9732, 0.573], ["N", 0.8059, 0.3381, 0.5569], ["N", 0.3139, 0.002, 0.6354], ["B", 0.1041, 0.5335, 0.6731], ["N", 0.9233, 0.9404, 0.4731], ["Si", 0.4298, 0.1039, 0.6408], ["N", 0.2441, 0.7718, 0.8164], ["N", 0.9176, 0.8176, 0.6449], ["N", 0.6718, 0.847, 0.677], ["N", 0.421, 0.9006, 0.8695], ["N", 0.0348, 0.0742, 0.816], ["Si", 0.517, 0.5394, 0.5397], ["B", 0.1595, 0.7744, 0.8586], ["B", 0.7782, 0.1293, 0.6594], ["N", 0.3576, 0.2156, 0.796], ["B", 0.7207, 0.7244, 0.8977], ["N", 0.6601, 0.6319, 0.808], ["Si", 0.4153, 0.3044, 0.5714], ["N", 0.6613, 0.1827, 0.9789], ["B", 0.1213, 0.4647, 0.757], ["B", 0.7974, 0.1479, 0.7393], ["N", 0.7235, 0.1416, 0.7033], ["Si", 0.6064, 0.4743, 0.905], ["N", 0.4738, 0.6665, 0.8567], ["B", 0.5196, 0.7221, 0.6017], ["N", 0.0157, 0.7337, 0.5223], ["N", 0.8923, 0.2783, 0.8394], ["Si", 0.1091, 0.6179, 0.5136], ["N", 0.1322, 0.1027, 0.462], ["Si", 0.1387, 0.7767, 0.9444], ["Si", 0.3302, 0.7412, 0.5432], ["N", 0.1832, 0.161, 0.7528], ["Si", 0.0755, 0.1503, 0.7144], ["N", 0.0901, 0.9543, 0.6077], ["N", 0.4544, 0.412, 0.7054], ["Si", 0.9588, 0.5684, 0.7834], ["N", 0.5468, 0.6567, 0.7174], ["N", 0.5479, 0.0238, 0.6621], ["N", 0.597, 0.6511, 0.6281], ["N", 0.2235, 0.6411, 0.5511], ["B", 0.3867, 0.3563, 0.4975], ["B", 0.4067, 0.5576, 0.8632], ["N", 0.4745, 0.0101, 0.5048], ["B", 0.0324, 0.9236, 0.7265], ["Si", 0.3764, 0.8661, 0.8188], ["B", 0.2398, 0.3942, 0.6226], ["B", 0.8553, 0.8136, 0.7605], ["N", 0.8127, 0.2391, 0.4838], ["N", 0.7525, 0.838, 0.7887], ["N", 0.22, 0.4406, 0.9345]]}, "definitions": "The barrier for holes is the channel's valence edge less the insulator's, and that for electrons is the insulator's conduction edge less the channel's. By our own rule, the glass's valence edge passes over one filled level for every 20 anions, which in oxides usually puts it 0.2 to 0.7 eV under the highest, and with nitrogen can put it further. Its conduction edge passes over up to as many empty levels that are spread over fewer than ten atoms.", "notes_on_the_results": {"why_null": "Most of this design's stacks have no gap, so charge can cross their interfaces and pin the line-up. The mean barriers are left null, as are those of each stack with no gap."}, "run_times": ["r²SCAN and HSE06 on the channel's crystal in our DFT code (8 atoms): 40 s on 16 vCPUs (AMD EPYC).", "melt, quench and vibrations of the glass with PET-MAD, 6 runs (143 atoms): 3,336 to 3,526 s each on 4 vCPUs (AMD EPYC).", "r²SCAN relaxation of the glass in our DFT code, 5 runs (143 atoms): 139 to 373 s each on 16 vCPUs (AMD EPYC, Intel Xeon).", "levels of the glass in our DFT code, once with HSE06 and twice with dielectric-dependent PBE0, 5 runs (143 atoms): 157 to 304 s each on 16 vCPUs (AMD EPYC).", "r²SCAN relaxation of the glass in our DFT code, with no result: 268 s on 16 vCPUs (AMD EPYC).", "melt and quench of the insulator on the channel with PET-MAD, 10 runs (272 atoms): 706 to 1,615 s each on 16 vCPUs (AMD EPYC, Intel Xeon).", "r²SCAN relaxation of the stack in our DFT code, 10 runs (272 atoms): 162 to 262 s each on 16 vCPUs (AMD EPYC, Intel Xeon)."]}